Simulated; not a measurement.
{"formula": "Rb2NaCeCl6", "space_group": "Fm-3m", "property": "relaxed structure and formation energy", "method": {"name": "r²SCAN+U (U = 1 eV on Ce)", "program": "dft", "known_error": "On oxides and halides of Ce and uranium in our tests, it missed measured formation enthalpies by 0.04 eV per atom on average."}, "notes": ["A learned potential took the relaxation's first steps, and DFT finished it. No distortion of lower symmetry was looked for, except any that an order of spins or orbitals brings, so the crystal may be unstable against one.", "The hull is built from a list of measured and predicted phases of these elements, in the same method. Most of those were relaxed by a learned potential and then loosely by DFT, which in a few left the potential's cell as it was.", "The energies of the metals with a U, and of O₂, F₂ and Cl₂, each have a shift that is fitted to measured formation enthalpies.", "The formation energy is relative to bcc Rb, bcc Na, Ce's fitted energy and Cl₂'s fitted energy.", "Our list of phases has no other structure of this formula, so none was compared.", "The relaxed crystal is itself among the listed phases, one from the Materials Project.", "The electrons with a U may settle in several states, and this is the lowest that a search found in this cell. The moment on Ce is the spin alone, without the orbital moment, which opposes the spin and is usually larger.", "In our tests on UO₂, CeO₂ and CeF₃, the gap in r²SCAN+U was about 1 to 3 eV too narrow (against the measured gaps in Chen and Kaltsoyannis, J. Phys. Chem. C 126, 11426, 2022; Lukens et al., Chemical Science, 2023; and Itoh et al., Journal of Luminescence, 2009).", "r²SCAN+U can choose the wrong magnetic order, or give one to a crystal that really has none."], "caution": "Some of these results are doubtful; see the notes after them.", "structure": {"cell": {"a": 10.87}, "sites": [["Rb", "8c", 0.25, 0.25, 0.25], ["Na", "4a", 0, 0, 0], ["Ce", "4b", 0.5, 0.5, 0.5], ["Cl", "24e", 0.2486, 0, 0]], "relaxed_in": "r²SCAN+U (U = 1 eV on Ce)", "before_relaxation": {"source": "a calculated one from the Materials Project", "space_group": "Fm-3m", "cell": {"a": 11.009}, "sites": [["Rb", "8c", 0.25, 0.25, 0.25], ["Na", "4a", 0, 0, 0], ["Ce", "4b", 0.5, 0.5, 0.5], ["Cl", "24e", 0.2511, 0, 0]]}}, "values": {"formation_energy_eV_per_atom": -2.394, "energy_above_hull_meV_per_atom": 46, "band_gap_eV": 2.15, "gap_is_direct": true, "least_direct_gap_eV": 2.15, "density_g_per_cm3": 2.83, "volume_Å3_per_atom": 32.11, "magnetic_order": "ferromagnetic", "kind_of_order_is_decided_in_this_method": false, "net_moment_μB_per_formula_unit": 1.0, "dimensions_of_bonding": 3, "is_polar": false, "nearest_neighbours_Å": {"Na–Cl": 2.7, "Ce–Cl": 2.73, "Rb–Cl": 3.84}, "neighbours": {"Rb": "12 Cl at 3.84 Å [RbCl₁₂ cuboctahedron]", "Na": "6 Cl at 2.70 Å [NaCl₆ octahedron]", "Ce": "6 Cl at 2.73 Å [CeCl₆ octahedron]", "Cl": "1 Na at 2.70 Å, 1 Ce at 2.73 Å and 4 Rb at 3.84 Å"}, "lowest_mixture_of_other_formulas": [{"formula": "Rb2CeCl5", "space_group": "Pnma", "share_of_atoms": 0.8, "formation_energy_eV_per_atom": -2.529, "structure_is_from": "the Materials Project"}, {"formula": "NaCl", "space_group": "Fm-3m", "share_of_atoms": 0.2, "formation_energy_eV_per_atom": -2.086, "structure_is_from": "the Materials Project"}], "energy_above_that_mixture_meV_per_atom": 46}, "notes_on_the_results": {"notes": ["Through its 6 Cl, Na shares corners with 6 Ce. Through its 6 Cl, Ce shares corners with 6 Na. That count leaves out Rb.", "The magnetic order is undecided, since the lowest states are too close to rank with confidence. The spins lie 7.7 Å or more apart and hardly couple, so they would be paramagnetic at all but the lowest temperatures.", "Occupations of the f shells' natural orbitals, out of 1 for each spin, with U = 1 eV on Ce: Ce, majority 1.00, 0.03 × 3, 0.01 × 3 and minority 0.02 × 3, 0.01 × 3, 0.00.", "The band gap is direct, at L. Both edges of the gap belong to the majority spin. The valence bands are as high at W, to within 0.01 eV."]}, "run_times": {"relaxation_and_ground_state": ["The learned potential PET-MAD, first guess at the structure, which DFT may not use (10 atoms): 9 s on 4 vCPUs (AMD EPYC).", "r²SCAN+U single point, 9 runs: from 13 s (10 atoms, 3×3×3 k-mesh, light settings) to 92 s (20 atoms, 32 k-points, spin-polarised, light settings) on 4 vCPUs (Intel Xeon), summing to 4.5 min.", "r²SCAN+U search for the lowest filling of the orbitals, 2 runs (10 atoms, 2×2×2 k-mesh, spin-polarised, light settings): 10 to 19 s each on 4 vCPUs (Intel Xeon).", "r²SCAN+U relaxation (10 atoms, 3×3×3 k-mesh, spin-polarised, 4 steps): 46 s on 4 vCPUs (Intel Xeon).", "r²SCAN+U relaxation, 3 runs (spin-polarised, 2 steps): from 20 s (10 atoms, 5×5×5 k-mesh) to 41 s (20 atoms, 64 k-points) on 16 vCPUs (Intel Xeon), summing to 82 s.", "r²SCAN+U single point with band energies, 2 runs (10 atoms, 128 k-points, spin-polarised): 40 s (bands at 12 k-points) and 56 s (bands at 20 k-points) on 4 vCPUs (Intel Xeon).", "Together these used 52 vCPU-minutes."]}}